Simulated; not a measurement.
{"series": "Ions by the loss of F from SiFX3, in the gas", "what_changes": "the ligand X", "about": "These values are gathered from the members' own records, and the series may have further members that aren't given here. A pair of members is compared in the methods that have both. The methods disagree on it if two put it in opposite orders, each by more than any stated margin, and it's otherwise too close to tell if one is within that margin. Signs are counted likewise. A percentage is null where the mean size is within the margin. Agreement between methods doesn't show that they're right.", "quantities": [{"quantity": "the threshold at 0 K of dissociative attachment, with the electron on what is lost, in eV", "methods_and_checks": ["A threshold is the least energy that an electron has to bring for the parts at rest, with no barrier or resonance calculated, and a negative one means that the step gives out energy. Single points in PySCF, in a triple-zeta basis with diffuse functions (quadruple zeta for CCSD(T)), on ωB97X-D3(BJ) structures, with a shared spin–orbit shift and, unless the value is vertical, zero-point energy. A member may never have been made. Each ion has the lowest form that any start reached. Other isomers weren't searched for, and may lie lower. Thresholds of attachment aren't checked against measurements."], "members": [{"member": "e⁻ + SiH3F → SiH3 + F⁻ (X = H)", "ωB97M-V": 3.11, "PBE0-D3(BJ)": 2.95, "r²SCAN-D4": 2.96, "B2GP-PLYP-D3(BJ)": 3.04, "CCSD(T)": 3.1}, {"member": "e⁻ + SiMe3F → SiMe3 + F⁻ (X = Me)", "ωB97M-V": 3.59, "PBE0-D3(BJ)": 3.39, "r²SCAN-D4": 3.43, "B2GP-PLYP-D3(BJ)": 3.46, "CCSD(T)": 3.55}, {"member": "e⁻ + SiFCl3 → SiCl3 + F⁻ (X = Cl)", "ωB97M-V": 3.3, "PBE0-D3(BJ)": 3.11, "r²SCAN-D4": 3.14, "B2GP-PLYP-D3(BJ)": 3.18, "CCSD(T)": 3.33}, {"member": "e⁻ + SiFBr3 → SiBr3 + F⁻ (X = Br)", "ωB97M-V": 3.09, "PBE0-D3(BJ)": 2.9, "r²SCAN-D4": 2.93, "B2GP-PLYP-D3(BJ)": 2.96, "CCSD(T)": 3.11}, {"member": "e⁻ + SiFI3 → SiI3 + F⁻ (X = I)", "ωB97M-V": 2.85, "PBE0-D3(BJ)": 2.65, "r²SCAN-D4": 2.69, "B2GP-PLYP-D3(BJ)": 2.69, "CCSD(T)": 2.82}, {"member": "e⁻ + SiF(NH2)3 → Si(NH2)3 + F⁻ (X = NH2, amido)", "ωB97M-V": 3.75, "PBE0-D3(BJ)": 3.55, "r²SCAN-D4": 3.58, "B2GP-PLYP-D3(BJ)": 3.64, "CCSD(T)": 3.75}, {"member": "e⁻ + SiF(NMe2)3 → Si(NMe2)3 + F⁻ (X = NMe2, dimethylamido)", "ωB97M-V": 3.74, "PBE0-D3(BJ)": 3.52, "r²SCAN-D4": 3.53, "B2GP-PLYP-D3(BJ)": 3.61}, {"member": "e⁻ + SiF(OH)3 → Si(OH)3 + F⁻ (X = OH, hydroxo)", "ωB97M-V": 3.73, "PBE0-D3(BJ)": 3.55, "r²SCAN-D4": 3.56, "B2GP-PLYP-D3(BJ)": 3.63, "CCSD(T)": 3.76}, {"member": "e⁻ + SiF(OMe)3 → Si(OMe)3 + F⁻ (X = OMe, methoxo)", "ωB97M-V": 3.77, "PBE0-D3(BJ)": 3.57, "r²SCAN-D4": 3.59, "B2GP-PLYP-D3(BJ)": 3.65, "CCSD(T)": 3.77}], "agreement": {"margin": 0.05, "all methods": {"on_each_member's_sign": {"agree": 9, "disagree": 0}, "on_each_pair's_order": {"agree": 29, "disagree": 0, "too_close_to_tell": 7}}, "PBE0-D3(BJ) against ωB97M-V": {"on_each_member's_sign": {"agree": 9, "disagree": 0}, "on_each_pair's_order": {"agree": 29, "disagree": 0, "too_close_to_tell": 7}, "mean_difference": -0.193, "mean_absolute_difference_as_percent_of_the_mean_size": 5.6, "mean_absolute_difference_in_changes_between_members_as_percent_of_their_mean_size": 4.5}, "r²SCAN-D4 against ωB97M-V": {"on_each_member's_sign": {"agree": 9, "disagree": 0}, "on_each_pair's_order": {"agree": 29, "disagree": 0, "too_close_to_tell": 7}, "mean_difference": -0.169, "mean_absolute_difference_as_percent_of_the_mean_size": 4.9, "mean_absolute_difference_in_changes_between_members_as_percent_of_their_mean_size": 4.5}, "B2GP-PLYP-D3(BJ) against ωB97M-V": {"on_each_member's_sign": {"agree": 9, "disagree": 0}, "on_each_pair's_order": {"agree": 29, "disagree": 0, "too_close_to_tell": 7}, "mean_difference": -0.119, "mean_absolute_difference_as_percent_of_the_mean_size": 3.5, "mean_absolute_difference_in_changes_between_members_as_percent_of_their_mean_size": 6.8}, "CCSD(T) against ωB97M-V": {"on_each_member's_sign": {"agree": 8, "disagree": 0}, "on_each_pair's_order": {"agree": 24, "disagree": 0, "too_close_to_tell": 4}, "mean_difference": 0.0, "mean_absolute_difference_as_percent_of_the_mean_size": 0.6, "mean_absolute_difference_in_changes_between_members_as_percent_of_their_mean_size": 7.4}}}, {"quantity": "the threshold at 0 K of dissociative ionisation, in eV", "methods_and_checks": ["A threshold is the least energy that an electron has to bring for the parts at rest, with no barrier or resonance calculated, and a negative one means that the step gives out energy. Single points in PySCF, in a triple-zeta basis with diffuse functions (quadruple zeta for CCSD(T)), on ωB97X-D3(BJ) structures, with a shared spin–orbit shift and, unless the value is vertical, zero-point energy. A member may never have been made. Each ion has the lowest form that any start reached. Other isomers weren't searched for, and may lie lower. The check that follows covers only the members that are marked as within it. On 16 measured thresholds of dissociative ionisation (of halomethanes, three hydrides and three carbonyls), ωB97M-V is off by a mean of 0.25 eV (2.1%), which passes the limit of 3% that was set beforehand, as do its trends."], "members": [{"member": "e⁻ + SiH3F → SiH3⁺ + F + 2 e⁻ (X = H)", "ωB97M-V": 14.42, "PBE0-D3(BJ)": 14.4, "r²SCAN-D4": 14.59, "B2GP-PLYP-D3(BJ)": 14.41, "CCSD(T)": 14.54}, {"member": "e⁻ + SiMe3F → SiMe3⁺ + F + 2 e⁻ (X = Me)", "ωB97M-V": 12.98, "PBE0-D3(BJ)": 12.84, "r²SCAN-D4": 13.01, "B2GP-PLYP-D3(BJ)": 12.98, "CCSD(T)": 13.15}, {"member": "e⁻ + SiFCl3 → SiCl3⁺ + F + 2 e⁻ (X = Cl)", "ωB97M-V": 14.39, "PBE0-D3(BJ)": 14.28, "r²SCAN-D4": 14.41, "B2GP-PLYP-D3(BJ)": 14.37, "CCSD(T)": 14.5}, {"member": "e⁻ + SiFBr3 → SiBr3⁺ + F + 2 e⁻ (X = Br)", "ωB97M-V": 13.96, "PBE0-D3(BJ)": 13.8, "r²SCAN-D4": 13.93, "B2GP-PLYP-D3(BJ)": 13.88, "CCSD(T)": 14.03}, {"member": "e⁻ + SiFI3 → SiI3⁺ + F + 2 e⁻ (X = I)", "ωB97M-V": 13.4, "PBE0-D3(BJ)": 13.17, "r²SCAN-D4": 13.28, "B2GP-PLYP-D3(BJ)": 13.22, "CCSD(T)": 13.36}, {"member": "e⁻ + SiF(NH2)3 → Si(NH2)3⁺ + F + 2 e⁻ (X = NH2, amido)", "ωB97M-V": 12.31, "PBE0-D3(BJ)": 12.19, "r²SCAN-D4": 12.33, "B2GP-PLYP-D3(BJ)": 12.29, "CCSD(T)": 12.44}, {"member": "e⁻ + SiF(NMe2)3 → Si(NMe2)3⁺ + F + 2 e⁻ (X = NMe2, dimethylamido)", "ωB97M-V": 11.86, "PBE0-D3(BJ)": 11.73, "r²SCAN-D4": 11.83, "B2GP-PLYP-D3(BJ)": 11.77}, {"member": "e⁻ + SiF(OH)3 → Si(OH)3⁺ + F + 2 e⁻ (X = OH, hydroxo)", "ωB97M-V": 13.66, "PBE0-D3(BJ)": 13.58, "r²SCAN-D4": 13.7, "B2GP-PLYP-D3(BJ)": 13.66, "CCSD(T)": 13.8}, {"member": "e⁻ + SiF(OMe)3 → Si(OMe)3⁺ + F + 2 e⁻ (X = OMe, methoxo)", "ωB97M-V": 13.06, "PBE0-D3(BJ)": 12.96, "r²SCAN-D4": 13.09, "B2GP-PLYP-D3(BJ)": 12.98, "CCSD(T)": 13.14}], "agreement": {"margin": 0.05, "all methods": {"on_each_member's_sign": {"agree": 9, "disagree": 0}, "on_each_pair's_order": {"agree": 34, "disagree": 0, "too_close_to_tell": 2}}, "PBE0-D3(BJ) against ωB97M-V": {"on_each_member's_sign": {"agree": 9, "disagree": 0}, "on_each_pair's_order": {"agree": 35, "disagree": 0, "too_close_to_tell": 1}, "mean_difference": -0.121, "mean_absolute_difference_as_percent_of_the_mean_size": 0.9, "mean_absolute_difference_in_changes_between_members_as_percent_of_their_mean_size": 6.2}, "r²SCAN-D4 against ωB97M-V": {"on_each_member's_sign": {"agree": 9, "disagree": 0}, "on_each_pair's_order": {"agree": 35, "disagree": 0, "too_close_to_tell": 1}, "mean_difference": 0.0144, "mean_absolute_difference_as_percent_of_the_mean_size": 0.4, "mean_absolute_difference_in_changes_between_members_as_percent_of_their_mean_size": 7.9}, "B2GP-PLYP-D3(BJ) against ωB97M-V": {"on_each_member's_sign": {"agree": 9, "disagree": 0}, "on_each_pair's_order": {"agree": 34, "disagree": 0, "too_close_to_tell": 2}, "mean_difference": -0.0533, "mean_absolute_difference_as_percent_of_the_mean_size": 0.4, "mean_absolute_difference_in_changes_between_members_as_percent_of_their_mean_size": 6.2}, "CCSD(T) against ωB97M-V": {"on_each_member's_sign": {"agree": 8, "disagree": 0}, "on_each_pair's_order": {"agree": 26, "disagree": 0, "too_close_to_tell": 2}, "mean_difference": 0.0975, "mean_absolute_difference_as_percent_of_the_mean_size": 0.8, "mean_absolute_difference_in_changes_between_members_as_percent_of_their_mean_size": 8.0}}}, {"quantity": "the threshold at 0 K of dissociative attachment, with the electron on what remains, in eV", "methods_and_checks": ["A threshold is the least energy that an electron has to bring for the parts at rest, with no barrier or resonance calculated, and a negative one means that the step gives out energy. Single points in PySCF, in a triple-zeta basis with diffuse functions (quadruple zeta for CCSD(T)), on ωB97X-D3(BJ) structures, with a shared spin–orbit shift and, unless the value is vertical, zero-point energy. A member may never have been made. Each ion has the lowest form that any start reached. Other isomers weren't searched for, and may lie lower. Thresholds of attachment aren't checked against measurements."], "members": [{"member": "e⁻ + SiH3F → SiH3⁻ + F (X = H)", "ωB97M-V": 5.0, "PBE0-D3(BJ)": 4.86, "r²SCAN-D4": 4.98, "B2GP-PLYP-D3(BJ)": 5.15, "CCSD(T)": 5.07}, {"member": "e⁻ + SiMe3F → SiMe3⁻ + F (X = Me)", "ωB97M-V": 6.01, "PBE0-D3(BJ)": 5.89, "r²SCAN-D4": 6.03, "B2GP-PLYP-D3(BJ)": 6.04, "CCSD(T)": 5.98}, {"member": "e⁻ + SiFCl3 → SiCl3⁻ + F (X = Cl)", "ωB97M-V": 3.61, "PBE0-D3(BJ)": 3.53, "r²SCAN-D4": 3.74, "B2GP-PLYP-D3(BJ)": 3.69, "CCSD(T)": 3.76}, {"member": "e⁻ + SiFBr3 → SiBr3⁻ + F (X = Br)", "ωB97M-V": 3.22, "PBE0-D3(BJ)": 3.13, "r²SCAN-D4": 3.32, "B2GP-PLYP-D3(BJ)": 3.27, "CCSD(T)": 3.33}, {"member": "e⁻ + SiFI3 → SiI3⁻ + F (X = I)", "ωB97M-V": 2.83, "PBE0-D3(BJ)": 2.75, "r²SCAN-D4": 2.93, "B2GP-PLYP-D3(BJ)": 2.89, "CCSD(T)": 2.91}, {"member": "e⁻ + SiF(NH2)3 → Si(NH2)3⁻ + F (X = NH2, amido)", "ωB97M-V": 6.28, "PBE0-D3(BJ)": 6.17, "r²SCAN-D4": 6.31, "B2GP-PLYP-D3(BJ)": 6.33, "CCSD(T)": 6.29}, {"member": "e⁻ + SiF(NMe2)3 → Si(NMe2)3⁻ + F (X = NMe2, dimethylamido)", "ωB97M-V": 5.95, "PBE0-D3(BJ)": 5.85, "r²SCAN-D4": 5.95, "B2GP-PLYP-D3(BJ)": 6.04}, {"member": "e⁻ + SiF(OH)3 → Si(OH)3⁻ + F (X = OH, hydroxo)", "ωB97M-V": 5.62, "PBE0-D3(BJ)": 5.57, "r²SCAN-D4": 5.75, "B2GP-PLYP-D3(BJ)": 5.73, "CCSD(T)": 5.74}, {"member": "e⁻ + SiF(OMe)3 → Si(OMe)3⁻ + F (X = OMe, methoxo)", "ωB97M-V": 5.57, "PBE0-D3(BJ)": 5.49, "r²SCAN-D4": 5.65, "B2GP-PLYP-D3(BJ)": 5.71, "CCSD(T)": 5.68}], "agreement": {"margin": 0.05, "all methods": {"on_each_member's_sign": {"agree": 9, "disagree": 0}, "on_each_pair's_order": {"agree": 34, "disagree": 0, "too_close_to_tell": 2}}, "PBE0-D3(BJ) against ωB97M-V": {"on_each_member's_sign": {"agree": 9, "disagree": 0}, "on_each_pair's_order": {"agree": 34, "disagree": 0, "too_close_to_tell": 2}, "mean_difference": -0.0944, "mean_absolute_difference_as_percent_of_the_mean_size": 1.9, "mean_absolute_difference_in_changes_between_members_as_percent_of_their_mean_size": 2.0}, "r²SCAN-D4 against ωB97M-V": {"on_each_member's_sign": {"agree": 9, "disagree": 0}, "on_each_pair's_order": {"agree": 35, "disagree": 0, "too_close_to_tell": 1}, "mean_difference": 0.0633, "mean_absolute_difference_as_percent_of_the_mean_size": 1.4, "mean_absolute_difference_in_changes_between_members_as_percent_of_their_mean_size": 4.4}, "B2GP-PLYP-D3(BJ) against ωB97M-V": {"on_each_member's_sign": {"agree": 9, "disagree": 0}, "on_each_pair's_order": {"agree": 34, "disagree": 0, "too_close_to_tell": 2}, "mean_difference": 0.0844, "mean_absolute_difference_as_percent_of_the_mean_size": 1.7, "mean_absolute_difference_in_changes_between_members_as_percent_of_their_mean_size": 3.3}, "CCSD(T) against ωB97M-V": {"on_each_member's_sign": {"agree": 8, "disagree": 0}, "on_each_pair's_order": {"agree": 27, "disagree": 0, "too_close_to_tell": 1}, "mean_difference": 0.0775, "mean_absolute_difference_as_percent_of_the_mean_size": 1.8, "mean_absolute_difference_in_changes_between_members_as_percent_of_their_mean_size": 4.4}}}]}